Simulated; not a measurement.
{"formula": "PbCePa2O8", "space_group": "I-4m2", "property": "band gap", "method": {"name": "HSE06, without phonons or spin–orbit coupling, but for the values that name the coupling", "program": "dft", "known_error": "In our three tests on gaps that end in an empty f level, HSE06 without spin–orbit coupling lay 0 to 1.1 eV above the measured optical gap."}, "notes": ["The change that spin–orbit coupling makes to the gap is from HSE06 made self-consistent with it.", "Coordinates of k are in the reciprocal axes of the conventional cell.", "The remaining notes are on the crystal's structure and ground state.", "Few compounds of Pa have been made, so a missing competing phase is likelier than usual."], "values": {"band_gap_eV": 1.29, "gap_type": "indirect", "valence_top_at": "zone-boundary point k = (0.5, 0.5, 0.5)", "conduction_bottom_at": "Γ", "least_direct_gap_eV": 1.43, "least_direct_gap_at": "zone-boundary point k = (0.5, 0.5, 0.5)", "band_gap_with_spin_orbit_eV": 1.19, "least_direct_gap_with_spin_orbit_eV": 1.28}, "structure": {"cell": {"a": 5.5, "c": 10.855}, "sites": [["Pb", "2a", 0, 0, 0], ["Ce", "2c", 0, 0.5, 0.25], ["Pa", "2b", 0, 0, 0.5], ["Pa", "2d", 0, 0.5, 0.75], ["O", "16j", 0.2294, 0.2393, 0.6299]], "relaxed_in": "r²SCAN", "starting_structure": "a calculated one from the Alexandria database"}, "ground_state": {"method": "r²SCAN", "program": "dft", "energy_above_hull_meV_per_atom": 23, "band_gap_eV": 0.43, "band_gap_with_spin_orbit_eV": 0.33, "magnetic_order": "none"}, "notes_on_the_results": {"notes": ["The coupling changes the ground state's gap by at most a third, and on average narrows its direct gaps by under a third of the least one, so the bands are taken not to be inverted by it."]}, "run_times": {"this_property": ["HSE06 single point with band energies (12 atoms, 5×5×5 k-mesh, bands at 4 k-points): 58 s on 16 vCPUs (AMD EPYC).", "HSE06+SOC single point with band energies (12 atoms, 5×5×5 k-mesh, bands at 1 k-point): 3.2 min on 32 vCPUs (Intel Xeon).", "Together these used 2.0 vCPU-hours."]}}